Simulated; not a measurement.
{"formula": "CdGeAs2", "space_group": "I-42d", "property": "thermal expansion", "method": {"name": "the quasi-harmonic approximation to first order (Grüneisen's relation), by finite displacements in r²SCAN+rVV10", "program": "The DFT code for the forces and stresses, with our own scripts for the phonons and their sums", "known_error": "In our test of r²SCAN on 31 insulators without moments, mostly simple and all bonded in three dimensions, the mean coefficient near 300 K was typically 9% from the measured one, and nine in ten were within 20%, while the seven whose axes were compared, all uniaxial, were typically 1 × 10⁻⁶/K off along an axis and 4 at worst, which a crystal that expands more may exceed."}, "notes": ["The phonons are frozen waves at 3 special wavevectors, in supercells of up to 32 atoms, with the crystal pulled and pushed by up to 0.8%.", "The modes and the stiffness are kept as at 0 K, so above 300 K a real crystal's coefficient usually rises further than these do.", "The full quasi-harmonic approximation, which lets the crystal soften as it swells and here, as a simplification, takes each frequency as a straight line in the strain, is no surer than the first order.", "The listed modes are at the volume of 0 K, and their Grüneisen parameters are for pressure from all sides. A single mode's is less sure than a group's, above all at a low frequency.", "Left out are defects, melting and other changes of phase, and any anharmonicity beyond the modes' shift with strain.", "A mean coefficient is over the directions, and at one temperature unless a range is named. The bulk moduli are Reuss's bound. Those at 0 and 300 K are the static lattice's at those temperatures' volumes, so they have only the softening that comes from swelling. The modes are grouped by frequency, and their Grüneisen parameters are weighted by heat capacity. Those, the thermal pressures and any compliances are at the volume of 0 K with zero-point motion, and the mean coefficient is the thermal pressure over three times the modulus there.", "Wavevectors q are in the reciprocal axes of the conventional cell."], "caution": "The crystal's structure or ground state is in some doubt; see the notes after the results.", "values": {"mean_linear_expansion_at_300_K_1e-6_per_K": 6.1, "expansion_by_axis_at_300_K_1e-6_per_K": {"a": 8.6, "b": 8.6, "c": 1.1}, "thermal_pressure_by_axis_at_300_K_MPa_per_K": {"a": 1.3, "b": 1.3, "c": 0.96}, "compliances_at_0_K_per_TPa": {"S11 + S12": 12.6, "S13": -7.77, "S33": 21.8}, "mean_linear_expansion_by_temperature_1e-6_per_K": {"100 K": 2.8, "200 K": 5.4, "300 K": 6.1, "400 K": 6.4, "500 K": 6.5, "700 K": 6.7, "1000 K": 6.7, "1300 K": 6.8}, "mean_linear_expansion_from_300_to_1000_K_1e-6_per_K": 6.6, "fully_quasi_harmonic_expansion_at_300_K_1e-6_per_K": 6.3, "mean_gruneisen_parameter_at_300_K": 0.74, "mean_frequency_by_third_of_the_modes_cm-1": {"lowest": 60, "middle": 167, "highest": 249}, "gruneisen_parameter_by_third_of_the_modes": {"lowest": -0.4, "middle": 1.2, "highest": 1.4}, "part_of_mean_expansion_by_third_of_the_modes_1e-6_per_K": {"lowest": -1.1, "middle": 3.5, "highest": 3.7}, "thermal_pressure_at_300_K_MPa_per_K": 1.2, "zero_point_swelling_percent_of_volume": 0.35, "volume_at_300_K_Å3_per_atom": 25.09, "density_at_300_K_g_per_cm3": 5.54, "static_bulk_modulus_GPa": 64, "bulk_modulus_at_0_K_GPa": 63, "bulk_modulus_at_300_K_GPa": 62, "heat_capacity_at_constant_pressure_at_300_K_J_per_K_mol_atoms": 23.6, "specific_heat_at_300_K_J_per_g_K": 0.282, "calculated_wavevectors": [{"at": "q = (1/4, 0, 1/4)", "percent_of_zone": 25.0, "modes_as_cm-1_and_gruneisen_parameter": [[30, -0.3], [38, -0.2], [48, -1.5], [52, -1.0], [61, 0.8], [72, 0.0], [75, 0.3], [90, 0.1], [91, 0.0], [146, 1.3], [154, 1.3], [172, 1.12], [182, 1.32], [193, 1.43], [198, 1.27], [202, 1.44], [206, 1.34], [209, 1.43], [249, 1.52], [254, 1.48], [256, 1.49], [262, 1.57], [268, 1.42], [274, 1.33]]}, {"at": "q = (1/4, 0, 3/4)", "percent_of_zone": 25.0, "modes_as_cm-1_and_gruneisen_parameter": [[41, -0.8], [46, -0.8], [49, -1.1], [57, -0.8], [61, 0.0], [67, -0.3], [78, -0.3], [80, -0.2], [106, 1.0], [141, 1.1], [151, 1.4], [162, 1.5], [182, 1.4], [190, 1.51], [199, 1.28], [204, 1.42], [210, 1.34], [215, 1.39], [252, 1.49], [257, 1.45], [262, 1.54], [262, 1.46], [268, 1.32], [270, 1.33]]}, {"at": "q = (1/2, 1/4, 1/4)", "percent_of_zone": 50.0, "modes_as_cm-1_and_gruneisen_parameter": [[43, -1.3], [46, -0.9], [50, -0.6], [57, -0.2], [62, 0.0], [67, -0.2], [78, 0.1], [89, 0.1], [121, 1.2], [137, 1.2], [153, 1.1], [161, 1.0], [180, 1.43], [190, 1.43], [197, 1.37], [202, 1.4], [209, 1.4], [214, 1.45], [250, 1.47], [254, 1.48], [260, 1.44], [264, 1.51], [267, 1.46], [270, 1.33]]}]}, "measured": ["The measured bulk modulus is 69.9 GPa (quoted by Toher et al., arXiv:1611.05714, 2016).", "Measured: bulk modulus 69.7 GPa.", "Measured: bulk modulus 70 GPa.", "Measured: density 5.6 g/cm³ (chalcopyrite, 298 K, crystalline).", "Measured: density 5.6 g/cm³ (chalcopyrite, pycnometric).", "Measured: heat capacity 96 J/(mol K)."], "structure": {"cell": {"a": 5.957, "c": 11.236}, "sites": [["Cd", "4a", 0, 0, 0], ["Ge", "4b", 0, 0, 0.5], ["As", "8d", 0.2784, 0.25, 0.125]], "relaxed_in": "r²SCAN+rVV10", "starting_structure": "a calculated one from the Materials Project"}, "ground_state": {"method": "r²SCAN+rVV10", "program": "dft", "energy_above_hull_meV_per_atom": 0, "magnetic_order": "none"}, "notes_on_the_results": {"notes": ["As a check, another set that samples the zone more coarsely (3 special wavevectors, in supercells of up to 32 atoms) gives a mean coefficient of 6.0 × 10⁻⁶/K and a mean Grüneisen parameter of 0.73, both at 300 K. Along an axis the two sets' coefficients differ by up to 1.2 × 10⁻⁶/K. Both sets were chosen by the learned potentials PET-OMAD and PET-MAD, which give 4.8 and 5.0 × 10⁻⁶/K for the mean coefficient at 300 K, on structures that the potentials relaxed and DFT didn't.", "In the coarser set of wavevectors, the Grüneisen parameters of the groups of modes differ by up to 0.05, and their mean frequencies by up to 1%.", "Modes with a negative Grüneisen parameter cancel 17% of what the rest adds to the mean coefficient. In the coarser set that share is 19%.", "In DFT the crystal has no imaginary mode at the wavevectors that were calculated for these numbers, near the volume that zero-point motion gives it. The electrons are smeared by 0.25 eV, which can hide an instability that comes from states near the Fermi level. The crystal is stable throughout the zone in the learned potentials PET-OMAD, PET-MAD and PET-OMat, on structures that the potentials relaxed and DFT didn't.", "A separate calculation of its harmonic spectrum, by frozen waves, found no imaginary mode at its own wavevectors.", "The remaining notes are on the crystal's structure and ground state.", "In r²SCAN+rVV10, a gap as narrow as this crystal's is often half the real one, or less."]}, "run_times": {"this_property": ["The learned potential PET-OMAD, relaxation, and quasi-harmonic phonons in supercells (8-atom unit cell): 2.3 min on 4 vCPUs (AMD EPYC).", "The learned potential PET-MAD, relaxation, and quasi-harmonic phonons in supercells (8-atom unit cell): 3.4 min on 4 vCPUs (AMD EPYC).", "The learned potential PET-OMat, relaxation, and quasi-harmonic phonons in supercells (8-atom unit cell): 75 s on 4 vCPUs (Intel Xeon).", "r²SCAN+rVV10 single point, 12 runs (8 atoms, 432 k-points): 24 to 28 s each on 4 vCPUs (AMD EPYC), summing to 5.2 min.", "r²SCAN+rVV10 single point, 252 runs (32 atoms): from 27 s (50 k-points) to 73 s (48 k-points) on 16 vCPUs, summing to 3.6 h.", "Together these used 59 vCPU-hours."]}}